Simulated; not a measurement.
{"material": "AlN with Mg on 25% of the cation sites and Mo on 8.33% of the cation sites, stress-free", "wanted": "its permittivity, stiffness and piezoelectric constants", "series": ["AlN with 3n Mg on cation sites and n Mo on cation sites, in a cell of 48 formula units, stress-free: the number n changes"], "method": "Plane-wave PAW DFT in our DFT code, at 0 K, in a neutral periodic cell of 48 formula units, Al32Mg12Mo4N48, with a smooth cutoff centred at 570 eV (510 in HSE06). Structures were searched with the learned potential PET-MAD, and relaxed on the forces of r²SCAN+rVV10. The cations are in one fixed quasi-random arrangement. The cell's a and c are relaxed, and it keeps its hexagonal shape. Values in r²SCAN, PBEsol, LDA and HSE06 are each relaxed again in that functional, on its own lattice. Gaps are between the last filled and the first empty level on four k-points that include Γ, after a search for lower electronic states. Optical permittivities and Born charges are by perturbation theory, on k-points that our DFT code refines. The ions' harmonic response, the stiffness and the Berry phases are by finite differences on the k-point (¼, ¼, ¼), and in HSE06 on those four points.", "definitions": "Permittivities are relative and at fixed strain, stiffnesses are at fixed field, and piezoelectric constants are the proper ones. All are those of one domain, with no part from moving walls, hopping defects or a change of phase. Axis 3 is c, from a cation to the anion that it bonds along c, and the tensors are averaged about it. d33f = e33/C33 and e31f = e31 − e33·C13/C33 are a clamped film's, kt² = e33²/(e33² + ε₀·ε33·C33), and the sound speed is the longitudinal one at open circuit. The effective polar frequency is that at which one vibration with all the Born charges' strength would give the ions' part of the permittivity. The shifts are means along axis 3, for a field or a strain along it, and linearity is tested only there. Coordinations are Hoppe's effective ones.", "known_errors": ["Mean errors of r²SCAN+rVV10 against measurements at room temperature, with marks that were set beforehand: undoped wurtzites' stiffness, 5% on 15 values (mark 10%); undoped wurtzites' piezoelectric constants, 17% on 6 values (mark 20%); undoped wurtzites' static permittivity, 8% on 5 values (mark 15%); AlScN's stiffness, 5% on 14 values (mark 10%) and 8% on 6 changes with doping (mark 50%); AlScN's piezoelectric constants e, 10% on 11 values (mark 20%) and 22% on 2 changes with doping (mark 50%); AlScN's piezoelectric constants d, 13% on 7 values (mark 30%); d33 in wurtzite alloys other than AlScN, 57% on 4 values (mark 30%), which misses; their gain in d33, 37% on 6 changes with doping (mark 50%); AlN alloys' coupling, 36% on 7 values (mark 30%) and 65% on 2 changes with doping (mark 50%), which misses; AlN alloys' sound speed, 6% on 5 values (mark 7%) and 20% on 3 changes with doping (mark 50%); AlN alloys' static permittivity, 19% on 8 values (mark 20%); wurtzites' optical permittivity, 12% on 11 values (mark 10%) and 37% on 5 changes with doping (mark 50%), which misses.", "For AlN and its alloys alone, the sizes were off by these amounts: static permittivity −35 to +15% (9 values); constants e −13 to +24% (14 values); constants d −22 to +28% (9 values); coupling −4 to +94% (7 values); stiffness −16 to +14% (19 values); optical permittivity −6 to −3% (3 values).", "Most alloys' measured values are films' or resonators', and laboratories differ by up to about half, so that error may not all be the method's. Strained films, GaN's piezoelectric constants and hosts other than AlN, GaN and ZnO weren't checked against measurements.", "Against denser k-meshes, in three alloys, the semilocal permittivities, stiffnesses and e33 moved by 0.2% at most, and the shears' e by under 2%.", "In 8 polar cells VASP, along our DFT code's patterns of shifts, differed on average by 12.6% in the ions' part of ε33, 1.2% in e33 and 0.3% in C33.", "In 12 nitride alloys, the standard deviation between two or three quasi-random arrangements was 0 to 8% in e33, 1 to 12% in d33f and 0 to 5% in ε33."], "phases": {"wurtzite": {"static_permittivity_33": {"HSE06": 11.77}, "static_permittivity_11": {"HSE06": 9.75}, "optical_permittivity_33": {"HSE06": 5.03}, "optical_permittivity_11": {"HSE06": 4.8}, "e33_C_per_m2": {"HSE06": 1.74}, "e31_C_per_m2": {"HSE06": -0.49}, "e15_C_per_m2": {"HSE06": -0.25}, "d33_pm_per_V": {"HSE06": 10.0}, "d31_pm_per_V": {"HSE06": -3.7}, "d15_pm_per_V": {"HSE06": -2.7}, "d33f_pm_per_V": {"HSE06": 7.02}, "e31f_C_per_m2": {"HSE06": -1.21}, "thickness_coupling_kt2_percent": {"HSE06": 10.5}, "C33_GPa": {"HSE06": 248}, "C11_GPa": {"HSE06": 296}, "C12_GPa": {"HSE06": 118}, "C13_GPa": {"HSE06": 102}, "C44_GPa": {"HSE06": 92}, "sound_speed_along_c_km_per_s": {"HSE06": 9.02}, "gap_eV": {"r²SCAN+rVV10": 0.27, "r²SCAN": 0.28, "PBEsol": 0.18, "LDA": 0.14, "HSE06": 1.2}, "lattice_constants_A": {"r²SCAN+rVV10": [3.204, 5.037], "r²SCAN": [3.208, 5.048], "PBEsol": [3.213, 5.042], "LDA": [3.186, 4.995], "HSE06": [3.206, 5.04]}, "no_value": {"r²SCAN+rVV10": "Its gap is under 0.3 eV, so no response was calculated.", "r²SCAN": "Its gap is under 0.3 eV, so no response was calculated.", "PBEsol": "Its gap is under 0.3 eV, so no response was calculated.", "LDA": "Its gap is under 0.3 eV, so no response was calculated."}, "what_explains_them_in_r²SCAN+rVV10": {"c_over_a": 1.572, "mean_u": 0.3849, "least_and_most_buckling_of_a_column_A": [0.38, 0.7], "volume_per_cation_site_A3": 22.39, "density_g_per_cm3": 3.417, "by_element": {"Al": {"coordination": 3.8, "bond_A": 1.888, "bader_charge_e": 2.49}, "Mo": {"coordination": 3.9, "bond_A": 1.865, "bader_charge_e": 2.25}, "Mg": {"coordination": 3.8, "bond_A": 2.049, "bader_charge_e": 1.7}, "N": {"coordination": 3.7, "bond_A": 1.914, "bader_charge_e": -2.27}}, "largest_shear_stress_that_the_held_shape_leaves_GPa": 0.4}}}, "changes": {"from": "AlN, stress-free", "the wurtzite phase's static permittivity along c": {"HSE06": 2.62, "methods_agree_on_the_sign": "only one method"}, "the wurtzite phase's e33, in C/m²": {"HSE06": 0.21, "methods_agree_on_the_sign": "only one method"}, "the wurtzite phase's d33 with its plane clamped, in pm/V": {"HSE06": 3.0, "methods_agree_on_the_sign": "only one method"}, "the wurtzite phase's thickness coupling kt², in %": {"HSE06": 3.4, "methods_agree_on_the_sign": "only one method"}, "the wurtzite phase's C33, in GPa": {"HSE06": -133, "methods_agree_on_the_sign": "only one method"}}, "r²SCAN+rVV10_structure_of_the_wurtzite_phase": {"cell_A": [[9.611, 0.0, 0.0], [0.0, 11.098, 0.0], [0.0, 0.0, 10.075]], "fractional_positions": {"Al": "0.0056 0.0055 0.0042; 0.1590 0.2496 0.9973; 0.9903 0.1609 0.2534; 0.9977 0.0017 0.5003; 0.1604 0.2443 0.4961; 0.9907 0.1629 0.7535; 0.1587 0.4172 0.7580; 0.0011 0.6825 0.2584; 0.1623 0.9184 0.2577; 0.9886 0.5030 0.5041; 0.0010 0.6725 0.7536; 0.1481 0.9114 0.7552; 0.3373 0.1631 0.2619; 0.5084 0.4116 0.2561; 0.5061 0.2494 0.4826; 0.3259 0.5047 0.9979; 0.5020 0.7351 0.0023; 0.4957 0.9131 0.2562; 0.5076 0.7495 0.5019; 0.5126 0.9140 0.7417; 0.8352 0.2521 0.0042; 0.6696 0.1696 0.2546; 0.6714 0.9970 0.4974; 0.8327 0.2520 0.5010; 0.6797 0.1603 0.7456; 0.8373 0.4139 0.7519; 0.6719 0.5050 0.0004; 0.8448 0.9115 0.2566; 0.6707 0.5033 0.4934; 0.8332 0.7471 0.4975; 0.6698 0.6774 0.7504; 0.8359 0.9147 0.7388", "Mo": "0.1644 0.4127 0.2501; 0.3302 0.1642 0.7427; 0.5026 0.4160 0.7460; 0.6703 0.9989 0.9993", "Mg": "0.9962 0.5003 0.9900; 0.1614 0.7506 0.0003; 0.1655 0.7539 0.4945; 0.3299 0.9884 0.0097; 0.5009 0.2517 0.0086; 0.3344 0.9952 0.4825; 0.3359 0.6805 0.2525; 0.3406 0.5042 0.4897; 0.3316 0.6786 0.7432; 0.8256 0.4170 0.2520; 0.8353 0.7435 0.0040; 0.6641 0.6703 0.2508", "N": "0.9973 0.0043 0.1905; 0.1636 0.2440 0.1909; 0.9950 0.1699 0.4424; 0.1526 0.4096 0.4362; 0.9940 0.0056 0.6912; 0.1597 0.2465 0.6909; 0.9971 0.1710 0.9413; 0.1775 0.4065 0.9416; 0.0186 0.5017 0.1998; 0.1569 0.7607 0.2048; 0.9873 0.6570 0.4421; 0.1510 0.9307 0.4393; 0.0012 0.4952 0.6938; 0.1529 0.7589 0.6971; 0.9968 0.6636 0.9309; 0.1544 0.9299 0.9349; 0.3344 0.0043 0.2117; 0.4996 0.2450 0.2089; 0.3325 0.1821 0.4510; 0.5165 0.4104 0.4444; 0.3379 0.0045 0.7045; 0.5083 0.2424 0.6928; 0.3232 0.1709 0.9226; 0.4966 0.4233 0.9267; 0.3315 0.4804 0.1926; 0.5035 0.7680 0.1782; 0.3486 0.6742 0.4534; 0.5183 0.9138 0.4403; 0.3359 0.4777 0.6981; 0.5146 0.7593 0.6907; 0.3425 0.6588 0.9489; 0.5181 0.9170 0.9333; 0.6697 0.0032 0.1864; 0.8322 0.2393 0.1890; 0.6709 0.1636 0.4438; 0.8313 0.4142 0.4579; 0.6710 0.0022 0.6895; 0.8333 0.2493 0.6925; 0.6738 0.1603 0.9364; 0.8171 0.4063 0.9367; 0.6507 0.4935 0.1803; 0.8415 0.7571 0.2028; 0.6702 0.6642 0.4572; 0.8347 0.9193 0.4447; 0.6641 0.5002 0.6939; 0.8341 0.7528 0.6905; 0.6594 0.6598 0.9337; 0.8319 0.9325 0.9354"}}, "run_times": ["one phase's search with PET-MAD, and its r²SCAN+rVV10 relaxations in our DFT code, 2 runs (96 atoms): 233 to 487 s each on 8 vCPUs (Intel Xeon).", "r²SCAN+rVV10 relaxations and responses to fields and strains, for 1 phase, in our DFT code (96 atoms): 106 s on 16 vCPUs (AMD EPYC).", "the phases relaxed again in r²SCAN, in our DFT code, with steps from PET-MAD (96 atoms): 41 s on 8 vCPUs (AMD EPYC).", "r²SCAN relaxations and responses to fields and strains, for 1 phase, in our DFT code (96 atoms): 66 s on 16 vCPUs (Intel Xeon).", "the phases relaxed again in PBEsol, in our DFT code, with steps from PET-MAD (96 atoms): 45 s on 8 vCPUs (AMD EPYC).", "PBEsol relaxations and responses to fields and strains, for 1 phase, in our DFT code (96 atoms): 18 s on 16 vCPUs (Intel Xeon).", "the phases relaxed again in LDA, in our DFT code, with steps from PET-MAD (96 atoms): 41 s on 8 vCPUs (AMD EPYC).", "LDA relaxations and responses to fields and strains, for 1 phase, in our DFT code (96 atoms): 13 s on 16 vCPUs (Intel Xeon).", "HSE06 relaxations and responses to fields and strains, for 1 phase, in our DFT code (96 atoms): 5,295 s on 16 vCPUs (AMD EPYC)."]}